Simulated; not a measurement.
{"formula": "LaBiS3", "space_group": "P2_1/m", "property": "electronic permittivity and Born charges", "method": {"name": "HSE06 perturbation theory, with the ions held, on the structure from r²SCAN+rVV10", "program": "dft", "known_error": "In our tests of HSE06 on 19 crystals without moments, the electronic permittivity was typically 2% from the measured one, and at worst 35% too low."}, "notes": ["The indices and the reflectance, at normal incidence, hold well below the gap and above the vibrations, and the polarisability is by Clausius and Mossotti's relation. A single permittivity is a mean over directions, and the single index and the reflectance follow from the mean electronic permittivity. The principal indices are listed lowest first, and the birefringence is their spread.", "Tensors have x along a and y in the plane of a and b, and a Born tensor is that of the atom at its site's listed position, with a row for each direction of the field. An element's sites are numbered in the structure's order.", "The structure's stability wasn't tested in HSE06.", "The values leave out spin–orbit coupling.", "The remaining notes are on the crystal's structure and ground state.", "Without spin–orbit coupling, the gap in r²SCAN+rVV10 of a compound of Pb, Bi or Po can be far wider than the real one, as it is in PbTe and Bi₂Te₃.", "With spin–orbit coupling a gap in r²SCAN+rVV10 is usually too narrow, so it needn't be nearer the real one than the gap without."], "caution": "Some of these results are doubtful; see the notes after them.", "structure": {"cell": {"a": 7.97, "b": 4.048, "c": 8.064, "beta": 93.27}, "sites": [["La", "2e", 0.1256, 0.25, 0.2798], ["Bi", "2e", 0.6529, 0.25, 0.1694], ["S", "2e", 0.1205, 0.25, 0.8942], ["S", "2e", 0.6108, 0.25, 0.8223], ["S", "2e", 0.8198, 0.25, 0.4729]], "relaxed_in": "r²SCAN+rVV10", "starting_structure": "a calculated one from the Alexandria database"}, "values": {"electronic_permittivity": 8.55, "refractive_index": 2.92, "principal_refractive_indices": [2.794, 2.952, 3.023], "birefringence": 0.228, "reflectance_below_the_gap": 0.24, "electronic_polarisability_Å3_per_formula_unit": 22.2, "electronic_permittivity_tensor": [[8.19, 0, 0.45], [0, 9.14, 0], [0.45, 0, 8.34]], "born_charges_e": [{"site": "La", "mean": 4.36, "tensor": [[4.12, 0, -0.42], [0, 4.27, 0], [-0.8, 0, 4.7]]}, {"site": "Bi", "mean": 5.19, "tensor": [[4.8, 0, 1.62], [0, 6.03, 0], [1.77, 0, 4.73]]}, {"site": "S1", "mean": -3.22, "tensor": [[-3.25, 0, -0.45], [0, -4.47, 0], [-0.42, 0, -1.94]]}, {"site": "S2", "mean": -3.37, "tensor": [[-3.78, 0, -0.18], [0, -3.74, 0], [0.33, 0, -2.58]]}, {"site": "S3", "mean": -2.96, "tensor": [[-1.89, 0, -0.56], [0, -2.09, 0], [-0.88, 0, -4.9]]}]}, "ground_state": {"method": "r²SCAN+rVV10", "program": "dft", "energy_above_hull_meV_per_atom": 45, "magnetic_order": "none"}, "notes_on_the_results": {"notes": ["Those differ slightly, which adds to the error of any difference between the runs, and can by itself fail a check.", "The field's first k-mesh was too coarse, so HSE06's response is from a finer one.", "The remaining notes are on the crystal's structure and ground state.", "The crystal lies 45 meV per atom above another structure of this formula, one built by analogy with a form of LaTmS₃, in space group P2_1/m too but with its atoms arranged differently."]}, "run_times": {"this_property": ["HSE06 single point (10 atoms, 24 k-points): 19 s on 16 vCPUs (AMD EPYC).", "HSE06 DFPT permittivity and Born charges with their ground state (10 atoms, 24 k-points): 11 min on 16 vCPUs (Intel Xeon).", "r²SCAN DFPT permittivity and Born charges with their ground state (10 atoms, 24 k-points): 20 s on 16 vCPUs (AMD EPYC).", "r²SCAN DFPT permittivity and Born charges with their ground state (10 atoms, 72 k-points, further k-points of its own for the field's response): 31 s on 16 vCPUs (AMD EPYC).", "HSE06 DFPT permittivity and Born charges with their ground state (10 atoms, 72 k-points, further k-points of its own for the field's response): 9.2 min on 32 vCPUs (Intel Xeon).", "Together these used 8.2 vCPU-hours."]}}